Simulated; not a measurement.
{"formula": "SrGaSb", "space_group": "Pnma", "property": "Bader charges", "method": {"name": "r²SCAN+rVV10, with Bader's analysis of the density", "program": "our DFT code", "known_error": "In our tests on over 100 crystals, our DFT code's and VASP's mean charges of an element differed by 0.01 e in the median, and by about 0.3 e at most, in perchlorates, where our DFT code's match a calculation with all the electrons."}, "notes": ["A Bader charge is not an oxidation state: in a salt it's usually smaller, and in an alloy it also counts how the atoms share the space.", "Our own script averages the atoms' charges, and gives any maximum of the density on a bond between two like atoms of a non-metal or metalloid to those atoms.", "Electrons between the atoms, as in an electride, count as an atom's unless the density has a maximum there.", "The values leave out spin–orbit coupling."], "structure": {"cell": {"a": 8.164, "b": 4.831, "c": 9.177}, "sites": [["Sr", "4c", 0.1118, 0.25, 0.1738], ["Ga", "4c", 0.4934, 0.25, 0.9386], ["Sb", "4c", 0.1699, 0.25, 0.8211]], "relaxed_in": "r²SCAN+rVV10", "starting_structure": "a calculated one from the Alexandria database"}, "values": {"mean_charges_e": {"Sr": 1.4, "Ga": -0.03, "Sb": -1.37}, "mean_basin_volumes_Å3": {"Sr": 20.7, "Ga": 24.2, "Sb": 45.5}}, "ground_state": {"method": "r²SCAN+rVV10", "program": "our DFT code", "energy_above_hull_meV_per_atom": 55, "magnetic_order": "none"}, "run_times": {"this_property": ["Our DFT code, r²SCAN+rVV10 single point with Bader charges (12 atoms, 240 k-points): 22 s on 16 vCPUs (Intel Xeon)."]}}